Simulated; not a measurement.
{"formula": "Zn3BeS4", "space_group": "I-42m", "property": "point defect", "of": {"defect": "interstitial S"}, "method": {"name": "HSE06 supercell at one k-point, with the atoms held where r²SCAN left them after a search in PBEsol, and corrected for its size", "program": "VASP 6.6.1, with our DFT code for the band gap and the permittivities, and pydefect 0.10.1 for the correction", "known_error": "This sort of defect wasn't checked systematically, but donors' levels deeper than 0.1 eV were 0.3 eV from measured ones on average, and anion vacancies' 0.5 eV."}, "notes": ["Charges from +2 to −2 were calculated, in a supercell of 48 atoms whose images lie 9.8 Å apart. There, at one mean-value k-point, away from Γ, VASP relaxed 16 defect structures with PBEsol, and then, with r²SCAN, the best at each charge that the defect held. A relaxation stops, often at its first step in the second functional, once it is predicted to gain under 4 meV more in the first or 8 meV in the second, and that gain is counted. One that runs out of steps may have up to 50 meV left. The size correction (after Kumagai and Oba) uses a static permittivity of 8.2 to 8.3 by axis.", "VASP then ran HSE06 on six of the defect's structures and on the perfect cell, with the atoms held. Those are the states that were stable in r²SCAN or might become so, and the hybrid hasn't tested any other charge. The valence-band top is the perfect cell's highest level, moved by r²SCAN's step from its k-point to the true top, and the gap of 4.0 eV is HSE06's by our DFT code.", "Each charge's spin was chosen in PBEsol, at a k-point that splits degenerate levels, so a higher one may be the true one. Only its likeliest places were calculated, so a lower one may have been missed. Only the nearest neighbours are listed, so longer bonds may be left out.", "The remaining notes are on the crystal's structure and ground state.", "The gap in r²SCAN is typically 20 to 30% too narrow, by our tests."], "caution": "Some of these results are doubtful; see the notes after them.", "structure": {"cell": {"a": 5.262, "c": 10.485}, "sites": [["Zn", "2a", 0, 0, 0], ["Zn", "4d", 0, 0.5, 0.25], ["Be", "2b", 0, 0, 0.5], ["S", "8i", 0.2329, 0.2329, 0.382]], "relaxed_in": "r²SCAN", "starting_structure": "a calculated one from the Alexandria database"}, "values": {"host_band_gap_eV": 4.0, "stable_charges": [2, 1, 0, -2], "transition_levels": [{"charges": "+2/+1", "above_valence_band_eV": 0.2, "below_conduction_band_eV": 3.8}, {"charges": "+1/0", "above_valence_band_eV": 0.61, "below_conduction_band_eV": 3.39}, {"charges": "0/-2", "above_valence_band_eV": 3.46, "below_conduction_band_eV": 0.54}]}, "ground_state": {"method": "r²SCAN", "program": "our DFT code", "energy_above_hull_meV_per_atom": 12, "magnetic_order": "none"}, "notes_on_the_results": {"notes": ["As the Fermi level rises through the gap, the defect's charge goes from +2 to +1, then 0, then −2. (+2/+1) lies 0.20 eV above the valence-band top and 3.80 eV below the conduction-band bottom. (+1/0) lies 0.61 eV above the valence-band top and 3.39 eV below the conduction-band bottom. (0/−2) lies 3.46 eV above the valence-band top and 0.54 eV below the conduction-band bottom. It takes more than one electron at once (negative U), and there the charge −1 lies 0.47 eV higher.", "Counting from the valence-band top, the study from r²SCAN's energies, in the same gap, has (+2/+1) at 0.19 eV; (+1/0) at 0.69 eV; (0/−2) at 3.45 eV.", "At a charge of −2, it has 5 Zn at 2.22 to 2.51 Å. At a charge of 0, it has 1 S at 2.08 Å and 3 Zn at 2.23 to 2.52 Å, and one S atom has moved 1.0 Å away from it. At a charge of +1, with one unpaired electron and 78% of the atoms' spin on two S, it has 1 S at 1.99 Å and 1 Zn at 2.29 Å, and one S atom has moved 1.0 Å away from it. At a charge of +2, it has 1 Be at 2.00 Å and 2 S at 2.10 Å, and one Be atom has moved 1.0 Å away from it.", "That near the valence-band top, and at so high a charge, (+2/+1) may not lie in the gap at all, given the error of the correction for the cell's size.", "HSE06 often makes so wide a gap too narrow, by a few tenths of an eV or, in the widest, by over 2 eV, so levels may lie further from one edge or both than is given, and one just inside the true gap may be missed."]}, "run_times": {"this_property": ["Our DFT code, r²SCAN single point (8 atoms, 75 k-points): 5 s on 4 vCPUs (AMD EPYC).", "Our DFT code, HSE06 single point with band energies (8 atoms, 32 k-points, bands at 1 k-point): 16 s on 16 vCPUs (AMD EPYC).", "Our DFT code, r²SCAN single point with band energies (8 atoms, 147 k-points, bands at 4 k-points): 6 s on 4 vCPUs (AMD EPYC).", "Our DFT code, r²SCAN DFPT Γ-point phonons, permittivity and Born charges with their ground state (8 atoms, 75 k-points, further k-points of its own for the field's response): 39 s on 4 vCPUs (AMD EPYC).", "pydefect, finite-size charge corrections, 26 runs: 1 to 4 s each on 4 vCPUs (AMD EPYC), summing to 59 s.", "Its runs, timed or not, include those on the perfect crystal, and the semilocal search for the defect's structures."]}}